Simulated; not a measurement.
{"formula": "RbKEu2Bi2", "space_group": "P4mm", "property": "relaxed structure and formation energy", "method": {"name": "r²SCAN+rVV10", "program": "our DFT code"}, "notes": ["A learned potential took the relaxation's first steps, and DFT finished it. No distortion of lower symmetry was looked for, except any that an order of spins or orbitals brings, so the crystal may be unstable against one.", "The values with spin–orbit coupling rest on a further run, with no atom moved and the spins started along c. All the others leave it out. In our tests on six compounds, our DFT code and VASP differed by 0.01 eV per atom on average in the coupling's effect on the formation energy.", "The hull is built from a list of measured and predicted phases of these elements, in the same method. Most of those were relaxed by a learned potential and then loosely by DFT, which in a few left the potential's cell as it was.", "Without spin–orbit coupling, which lowers free atoms of Tl, Pb, Bi and Po, the cohesive energy is too high.", "A label such as Bi1 counts that element's sites, in the structure's order.", "Our list of phases has no other structure of this formula, so none was compared.", "r²SCAN can make the volume of a compound of divalent Eu 5% too small.", "With spin–orbit coupling a gap in r²SCAN+rVV10 is usually too narrow, so it needn't be nearer the real one than the gap without.", "r²SCAN+rVV10 can choose the wrong magnetic order, or give one to a crystal that really has none."], "caution": "Some of these results are doubtful; see the notes after them.", "values": {"formation_energy_eV_per_atom": -0.8, "energy_above_hull_meV_per_atom": 42, "cohesive_energy_eV_per_atom": 2.74, "band_gap_eV": 0.2, "gap_is_direct": false, "least_direct_gap_eV": 0.21, "density_g_per_cm3": 5.35, "volume_Å3_per_atom": 43.79, "magnetic_order": "ferromagnetic", "kind_of_order_is_decided_in_this_method": false, "net_moment_μB_per_formula_unit": 14.0, "formation_energy_with_spin_orbit_eV_per_atom": -0.787, "band_gap_with_spin_orbit_eV": 0.0, "dimensions_of_bonding": 3, "is_polar": true, "nearest_neighbours_Å": {"Eu–Bi": 3.31, "K–Bi": 3.6, "Rb–Bi": 3.64}, "neighbours": {"Rb": "5 Bi (1 at 3.64 and 4 at 4.12 Å), 4 Eu at 4.21 Å and 4 K at 4.51 Å", "K": "5 Bi (1 at 3.60 and 4 at 4.13 Å), 4 Eu at 4.22 Å and 4 Rb at 4.51 Å", "Eu": "4 Bi (2 at 3.31 and 2 at 3.32 Å), 4 Eu at 3.90 Å, 2 Rb at 4.21 Å and 2 K at 4.22 Å", "Bi1": "4 Eu at 3.31 Å, 1 Rb at 3.64 Å and 4 K at 4.13 Å", "Bi2": "4 Eu at 3.32 Å, 1 K at 3.60 Å and 4 Rb at 4.12 Å"}, "lowest_mixture_of_other_formulas": [{"formula": "RbK2Bi", "space_group": "Fm-3m", "share_of_atoms": 0.333, "formation_energy_eV_per_atom": -0.521, "structure_is_from": "the Materials Project"}, {"formula": "Eu5Bi3", "space_group": "Pnma", "share_of_atoms": 0.296, "formation_energy_eV_per_atom": -1.081, "structure_is_by_analogy": true}, {"formula": "Eu4Bi3", "space_group": "I-43d", "share_of_atoms": 0.259, "formation_energy_eV_per_atom": -1.138, "structure_is_from": "the Materials Project"}, {"formula": "Rb3Bi", "space_group": "Fm-3m", "share_of_atoms": 0.111, "formation_energy_eV_per_atom": -0.48, "structure_is_from": "the Materials Project"}], "energy_above_that_mixture_meV_per_atom": 42}, "structure": {"cell": {"a": 5.51, "c": 8.652}, "sites": [["Rb", "1a", 0, 0, 0], ["K", "1b", 0.5, 0.5, 0.2622], ["Eu", "2c", 0.5, 0, 0.632], ["Bi", "1a", 0, 0, 0.4209], ["Bi", "1b", 0.5, 0.5, 0.8456]], "relaxed_in": "r²SCAN+rVV10", "before_relaxation": {"source": "a calculated one from the Open Quantum Materials Database", "space_group": "P4mm", "cell": {"a": 5.573, "c": 8.666}, "sites": [["Rb", "1a", 0, 0, 0], ["K", "1b", 0.5, 0.5, 0.2655], ["Eu", "2c", 0.5, 0, 0.6322], ["Bi", "1a", 0, 0, 0.4273], ["Bi", "1b", 0.5, 0.5, 0.839]]}}, "notes_on_the_results": {"notes": ["The formation energy is relative to bcc Rb, bcc K, distorted bcc Eu (antiferromagnetic in r²SCAN+rVV10) and rhombohedral Bi.", "The Eu₅Bi₃ in the mixture lies 10 meV per atom below a measured form, which is in space group P6_3/mcm (COD 4002407).", "The magnetic order is undecided, since the lowest states are too close to rank with confidence.", "The gap depends on the order: in r²SCAN+rVV10 and on the same k-points, another state, with opposed spins and no net moment, has a gap that is 0.10 eV wider.", "The band gap is indirect, from a point near k = (0.29, 0.29, 0) to M. Both edges of the gap belong to the majority spin. The least direct gap within one spin lies at M. r²SCAN puts europium's filled 4f states too high, so the real gap may be much wider than r²SCAN's. Here k is in the reciprocal axes of the conventional cell.", "With spin–orbit coupling any gap is at most 0.02 eV."], "on_the_method": {"known_error": "On compounds with a large volume per atom in our tests, it missed measured formation enthalpies by 0.06 eV per atom and volumes by 1.7% on average. Its competing phases and elements may have used any of our builds. Put on one zero, their energies agreed within 0.13 meV per atom in nine of ten, but about one magnetic run in fifty ended in another state."}}, "run_times": {"relaxation_and_ground_state": ["The learned potential PET-OMat, first guess at the structure, which DFT may not use (6 atoms): 12 s on 4 vCPUs (AMD EPYC).", "Our DFT code, r²SCAN+rVV10 single point, 10 runs (spin-polarised): from 12 s (6 atoms, 75 k-points, light settings) to 29 s (6 atoms, 256 k-points) on 4 vCPUs (AMD EPYC), summing to 2.8 min.", "Our DFT code, r²SCAN+rVV10 single point, 3 runs (24 atoms, spin-polarised, light settings): from 13 s (16 k-points) to 19 s (25 k-points) on 16 vCPUs, summing to 45 s.", "Our DFT code, r²SCAN+rVV10 relaxation (6 atoms, 64 k-points, spin-polarised, 5 steps): 44 s on 4 vCPUs (Intel Xeon).", "Our DFT code, r²SCAN+rVV10 relaxation, 4 runs (spin-polarised): from 12 s (6 atoms, 150 k-points, 2 steps) to 69 s (24 atoms, 64 k-points, 5 steps) on 16 vCPUs (AMD EPYC), summing to 2.1 min.", "Our DFT code, r²SCAN+rVV10 single point with band energies, 2 runs (6 atoms, 256 k-points, spin-polarised): 12 s (bands at 23 k-points) and 16 s (bands at 64 k-points) on 16 vCPUs (AMD EPYC).", "Our DFT code, r²SCAN+rVV10 single point with band energies (6 atoms, 75 k-points, bands at 15 k-points, spin-polarised): 18 s on 4 vCPUs (AMD EPYC).", "Our DFT code, r²SCAN+rVV10+SOC single point with band energies (6 atoms, 75 k-points, bands at 15 k-points): 11 s on 16 vCPUs (AMD EPYC).", "Together these used 72 vCPU-minutes."]}}